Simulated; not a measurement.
{"formula": "Sc5BeAl4", "space_group": "P4/mmm", "property": "relaxed structure and formation energy", "method": {"name": "r²SCAN", "program": "dft", "known_error": "On alloys and other crystals with few anions or none in our tests, it missed measured formation enthalpies by 0.05 eV per atom and volumes by 1.5% on average. Its competing phases and elements may have used any of our builds. Put on one zero, their energies agreed within 0.13 meV per atom in nine of ten, but about one magnetic run in fifty ended in another state."}, "notes": ["A learned potential took the relaxation's first steps, and DFT finished it. No distortion of lower symmetry was looked for, except any that an order of spins or orbitals brings, so the crystal may be unstable against one.", "The hull is built from a list of measured and predicted phases of these elements, in the same method. Most of those were relaxed by a learned potential and then loosely by DFT, which in a few left the potential's cell as it was.", "In our tests the cohesive energies of 22 transition metals missed by 0.4 eV per atom on average, and a compound carries its elements' errors in proportion.", "The states at the Fermi level are averaged over about 0.1 eV.", "A label such as Sc1 counts that element's sites, in the structure's order.", "The formation energy is relative to hcp Sc (ferromagnetic in r²SCAN, unlike the real metal; the moments lower that metal by about 40 meV per Sc atom), hcp Be and fcc Al.", "Our list of phases has no other structure of this formula, so none was compared."], "values": {"formation_energy_eV_per_atom": -0.398, "energy_above_hull_meV_per_atom": 24, "cohesive_energy_eV_per_atom": 4.23, "band_gap_eV": 0.0, "states_at_fermi_level_per_eV_per_atom": 0.37, "unenhanced_sommerfeld_coefficient_mJ_per_K2_per_mol_of_atoms": 0.88, "density_g_per_cm3": 3.06, "volume_Å3_per_atom": 18.55, "magnetic_order": "none", "dimensions_of_bonding": 3, "is_polar": false, "nearest_neighbours_Å": {"Sc–Be": 2.74, "Sc–Al": 2.92}, "neighbours": {"Sc1": "8 Al at 2.94 Å and 4 Sc at 3.23 Å", "Sc2": "8 Al at 2.94 Å and 6 Sc (4 at 3.23, 1 at 3.67 and 1 at 3.71 Å)", "Sc3": "4 Be at 2.74 Å, 4 Al at 2.92 Å and 6 Sc (1 at 3.05, 4 at 3.23 and 1 at 3.67 Å)", "Be": "8 Sc at 2.74 Å [cube]", "Al1": "8 Sc at 2.94 Å and 4 Al at 3.23 Å", "Al2": "8 Sc (4 at 2.92 and 4 at 2.94 Å) and 4 Al at 3.23 Å"}, "shortest_distances_of_other_pairs_Å": {"Be–Be": 3.23, "Be–Al": 3.34}, "lowest_mixture_of_other_formulas": [{"formula": "ScAl", "space_group": "Pbam", "share_of_atoms": 0.64, "formation_energy_eV_per_atom": -0.479, "structure_is_from": "OQMD"}, {"formula": "Sc2Al", "space_group": "P6_3/mmc", "share_of_atoms": 0.24, "formation_energy_eV_per_atom": -0.376, "structure_is_from": "the Materials Project"}, {"formula": "ScBe5", "space_group": "P6/mmm", "share_of_atoms": 0.12, "formation_energy_eV_per_atom": -0.208, "structure_is_from": "the Materials Project"}], "energy_above_that_mixture_meV_per_atom": 24}, "structure": {"cell": {"a": 3.227, "c": 17.813}, "sites": [["Sc", "1a", 0, 0, 0], ["Sc", "2g", 0, 0, 0.2083], ["Sc", "2g", 0, 0, 0.4145], ["Be", "1d", 0.5, 0.5, 0.5], ["Al", "2h", 0.5, 0.5, 0.1043], ["Al", "2h", 0.5, 0.5, 0.3122]], "relaxed_in": "r²SCAN", "before_relaxation": {"source": "a calculated one from the Alexandria database", "space_group": "P4/mmm", "cell": {"a": 3.234, "c": 17.826}, "sites": [["Sc", "1a", 0, 0, 0], ["Sc", "2g", 0, 0, 0.2082], ["Sc", "2g", 0, 0, 0.4147], ["Be", "1d", 0.5, 0.5, 0.5], ["Al", "2h", 0.5, 0.5, 0.1043], ["Al", "2h", 0.5, 0.5, 0.3121]]}}, "notes_on_the_results": {"notes": ["No lower state came from starting with parallel or opposed spins."]}, "run_times": {"relaxation_and_ground_state": ["The learned potential PET-MAD, first guess at the structure, which DFT may not use (10 atoms): 14 s on 4 vCPUs (AMD EPYC).", "r²SCAN single point, 11 runs: from 9 s (10 atoms, 162 k-points, light settings) to 24 s (10 atoms, 162 k-points, spin-polarised, light settings) on 4 vCPUs (Intel Xeon), summing to 2.8 min.", "r²SCAN single point, 3 runs (20 atoms, spin-polarised, light settings): from 14 s (98 k-points) to 19 s (100 k-points) on 16 vCPUs (Intel Xeon), summing to 51 s.", "r²SCAN relaxation (10 atoms, 256 k-points, 8 steps): 15 s on 16 vCPUs (Intel Xeon).", "r²SCAN single point with band energies (10 atoms, 288 k-points, bands at 145 k-points): 6 s on 16 vCPUs (Intel Xeon).", "Together these used 31 vCPU-minutes."]}}